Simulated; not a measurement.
{"formula": "HoPt3", "space_group": "Pm-3m", "property": "relaxed structure and ground state", "method": {"name": "LDA", "program": "our DFT code", "in_general": "The crystal is relaxed with density functional theory in our DFT code, a plane-wave PAW code, using LDA, the local density approximation, with spin. DFT starts from a learned potential's guess (PET-MAD or PET-OMat) where that lies near the starting structure, and from the starting structure too where the guess goes far. A few collinear magnetic orders are tried wherever a moment survives, and the relaxation keeps the starting symmetry unless such an order lowers it. All this is at 0 K, for perfectly ordered crystals, without zero-point energy, spin–orbit coupling, a Hubbard U or long-range dispersion forces.", "caveats": ["Holding 4f in the core can leave false steps in formation energy against La and Lu, which keep it in the valence. We haven't measured them in LDA. A frozen 4f shell overstates the lanthanides' contraction. In our r²SCAN tests against measured cells, insulators' volumes were typically 2% too large with Pr or Nd and 1 to 2% too small with Dy to Tm, against 0.5% too large with Y, La or Lu.", "Its PAW files were made for PBE, and in tests two programs' LDA formation energies typically differed by 0.01 eV per atom, and by 0.02 in oxides.", "Our PAW files hold the 4f electrons of Ho in the core, as those of a trivalent ion, so its 4f moments and levels are left out unless a method treats that shell by name."]}, "notes": ["Ho is calculated as trivalent, with its 4f electrons held in the core, so their moment and levels are left out. Its PAW file is pslibrary's, regenerated by Quantum ESPRESSO 7.5's atomic code with an added f projector that was set by agreement with VASP.", "Holding 4f in the core can leave false steps in formation energy against La and Lu, which keep it in the valence. We haven't measured them in LDA. A frozen 4f shell overstates the lanthanides' contraction. In our r²SCAN tests against measured cells, insulators' volumes were typically 2% too large with Pr or Nd and 1 to 2% too small with Dy to Tm, against 0.5% too large with Y, La or Lu."], "values": {"volume_Å3_per_atom": 16.17, "density_g_per_cm3": 19.25, "formation_energy_eV_per_atom": -1.084, "band_gap_eV": 0.0, "magnetic_order_without_4f_moments": "none"}, "structure": {"cell": {"a": 4.015}, "sites": [["Ho", "1a", 0, 0, 0], ["Pt", "3c", 0, 0.5, 0.5]], "relaxed_in": "LDA", "starting_structure": "a measured one from the Crystallography Open Database", "before_relaxation": {"space_group": "Pm-3m", "cell": {"a": 4.058}, "sites": [["Ho", "1a", 0, 0, 0], ["Pt", "3c", 0, 0.5, 0.5]]}}, "measured": ["Measured at an unlisted temperature: a = 4.058 Å (Moriarty et al., Acta Crystallographica 19, 285, 1965; COD 2310228). The relaxed volume is 3.1% smaller."], "notes_on_the_results": {"notes": ["Relaxed HoPt₃: space group Pm-3m, 4 atoms in the primitive cell, 16.17 Å³ per atom, 19.25 g/cm³", "Neighbours: Ho has 12 Pt at 2.84 Å [cuboctahedron]. Pt has 4 Ho at 2.84 Å and 8 Pt at 2.84 Å [cuboctahedron].", "Formation energy: −1.084 eV per atom, from hcp Ho (space group P6_3/mmc) and fcc Pt (space group Fm-3m).", "Magnetism: no moments. No lower state came from starting with parallel spins. Ho's 4f moment is left out, since its 4f electrons are held in the core.", "Band gap (LDA): none, so it is a metal. The density of states at the Fermi level, averaged over about 0.1 eV, is 0.72 per eV per atom."]}, "run_times": {"this_calculation": ["Our DFT code, LDA single point, 4 runs (4 atoms): from 4 s (128 k-points, spin-polarised) to 6 s (500 k-points, light settings) on 4 vCPUs (Intel Xeon), summing to 20 s.", "Our DFT code, LDA relaxation, 2 runs (4 atoms): 12 s (9×9×9 k-mesh, 5 steps) and 26 s (3,456 k-points, 4 steps) on 4 vCPUs (Intel Xeon).", "Our DFT code, LDA single point with band energies (4 atoms, 686 k-points, bands at 140 k-points): 6 s on 4 vCPUs (Intel Xeon).", "Together these used 4.3 vCPU-minutes."]}}